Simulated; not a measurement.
{"formula": "TiFeAs", "space_group": "P-62m", "property": "altermagnetism and spin splitting", "method": {"name": "r²SCAN", "program": "dft", "known_error": "Its classing of a given order agreed with a second analysis for all 137 antiferromagnets in our tests, so it is as sure as the calculated order and structure."}, "notes": ["The remaining notes are on the crystal's structure and ground state.", "r²SCAN puts the magnetic metals Cr, Fe and Co too low in energy beside many of their compounds, so one that has been made can seem unstable, most of all where that element is among its competing phases.", "r²SCAN can give a metal moments that are too large, or that the real one lacks, and can choose the wrong order."], "caution": "The crystal's structure or ground state is in some doubt; see the notes after the results.", "values": {"is_altermagnet": false, "largest_spin_moment_within_a_sphere_μB": 2.19}, "structure": {"cell": {"a": 6.434, "c": 3.493}, "sites": [["Ti", "3f", 0.4066, 0, 0], ["Fe", "3g", 0.7438, 0, 0.5], ["As", "1a", 0, 0, 0], ["As", "2d", "1/3", "2/3", 0.5]], "relaxed_in": "r²SCAN", "starting_structure": "a calculated one from the Materials Project"}, "ground_state": {"method": "r²SCAN", "program": "dft", "energy_above_hull_meV_per_atom": 28, "magnetic_order": "antiferromagnetic"}, "notes_on_the_results": {"notes": ["In the calculated order, spins are parallel out to 3.49 Å, and opposed in 2/3 of the Fe–Fe pairs at 4.21 Å and in none at 4.51 Å. The real crystal's pattern can be another.", "It isn't an altermagnet, since a translation takes one spin's atoms to the other's, which makes the two spins' bands the same at every k-point. None of the orders that were searched is one.", "The remaining notes are on the crystal's structure and ground state.", "A non-collinear magnetic order, of which none was calculated, is likely to be lower.", "In its magnetic order, a distortion shifts atoms by up to 0.02 Å, which is averaged out in the structure that is given."]}}